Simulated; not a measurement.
{"formula": "FrRb4Au5", "space_group": "P4/mmm", "property": "electric field gradients and quadrupole couplings", "method": {"name": "r²SCAN", "program": "dft", "known_error": "These runs use's own PAW data, which differ from the ground state's."}, "notes": ["The gradients are for atoms at rest. Vzz is the tensor's principal value of largest size. A coupling is the size of eQVzz/h, for the isotope's tabulated quadrupole moment Q (Stone, IAEA, INDC(NDS)-0833, 2021). A site's number counts its element's sites in the structure's order.", "Spin–orbit coupling is left out, which can move the gradients at and beside Au. In our tests it moved some heavy elements' by next to nothing, and Bi's in Bi₂Se₃ by over half.", "We haven't compared a gradient at Fr with measurement, so the known error doesn't cover it.", "The remaining notes are on the crystal's structure and ground state.", "Nearly all the compounds of Fr from which the hull is built are copies of like elements' compounds, so a missing competing phase is likelier than usual.", "In an intermetallic compound, boride, carbide or silicide of a transition metal, the gap in r²SCAN can be too wide as well as too narrow."], "values": {"sites": {"Fr": {"Vzz_1e21_V_per_m2": -7.03, "asymmetry": 0.0}, "Rb1": {"Vzz_1e21_V_per_m2": 0.61, "asymmetry": 0.0, "isotope": "87Rb", "quadrupole_coupling_size_MHz": 1.97, "highest_NQR_line_MHz": 0.984}, "Rb2": {"Vzz_1e21_V_per_m2": 0.63, "asymmetry": 0.0, "isotope": "87Rb", "quadrupole_coupling_size_MHz": 2.02, "highest_NQR_line_MHz": 1.01}, "Au1": {"Vzz_1e21_V_per_m2": -1.39, "asymmetry": 0.0, "Vzz_axis": "along c", "isotope": "197Au", "quadrupole_coupling_size_MHz": 18.4, "highest_NQR_line_MHz": 9.19}, "Au2": {"Vzz_1e21_V_per_m2": 0.46, "asymmetry": 0.0, "Vzz_axis": "along c", "isotope": "197Au", "quadrupole_coupling_size_MHz": 6.03, "highest_NQR_line_MHz": 3.01}, "Au3": {"Vzz_1e21_V_per_m2": -1.48, "asymmetry": 0.0, "Vzz_axis": "along c", "isotope": "197Au", "quadrupole_coupling_size_MHz": 19.6, "highest_NQR_line_MHz": 9.79}}}, "structure": {"cell": {"a": 4.152, "c": 20.67}, "sites": [["Fr", "1a", 0, 0, 0], ["Rb", "2g", 0, 0, 0.2065], ["Rb", "2g", 0, 0, 0.402], ["Au", "1d", 0.5, 0.5, 0.5], ["Au", "2h", 0.5, 0.5, 0.111], ["Au", "2h", 0.5, 0.5, 0.3039]], "relaxed_in": "r²SCAN", "starting_structure": "a guess, made by putting other elements into another crystal's structure, with its cell estimated from like compounds, by learned potentials and a fit to DFT's volumes"}, "ground_state": {"method": "r²SCAN", "program": "dft", "energy_above_hull_meV_per_atom": 23, "magnetic_order": "none"}, "notes_on_the_results": {"notes": ["By Löwdin's projections in the DFT code, Au1's d orbitals hold 9.95 electrons, and dxy + dx²−y² − (dxz + dyz)/2 − dz² is 0.00, with z along the axis of Vzz; Au2's d orbitals hold 9.95 electrons, and dxy + dx²−y² − (dxz + dyz)/2 − dz² is 0.00, with z along the axis of Vzz; Au3's d orbitals hold 9.95 electrons, and dxy + dx²−y² − (dxz + dyz)/2 − dz² is 0.00, with z along the axis of Vzz. These counts move charge from anions to cations, so they compare only between sites with like neighbours, and to about 0.03 electron. A positive imbalance makes Vzz more positive, but uneven p orbitals, which aren't counted, often outweigh it.", "The gradient at Au1, Au2 and Au3 is less sure than the known error says. Those of linear gold(I) were 11 to 38% too small, and those of square-planar gold(III) up to 1.9 mm/s off, most of all where the measured one is near zero."]}, "run_times": {"this_property": ["r²SCAN single point with electric field gradients (10 atoms, 128 k-points): 29 s on 4 vCPUs (Intel Xeon).", "r²SCAN single point (10 atoms, 128 k-points): 30 s on 4 vCPUs (Intel Xeon).", "Together these used 3.9 vCPU-minutes."]}}